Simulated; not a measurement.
{"formula": "TlYbSe2", "space_group": "R-3m", "property": "orbital make-up of the electronic states", "method": {"name": "r²SCAN+rVV10, with Löwdin's projections of the states", "program": "our DFT code", "known_error": "In our tests on 61 crystals, our DFT code and VASP agreed within 0.05 eV on a centre and 1 point on a share nine times in ten, but another choice of orbitals often changes a share by 10 to 60% of itself, and typically moves a centre by 0.1 eV, or by 0.3 for an early metal's d and 0.7 for a metal's p."}, "notes": ["Our DFT code projects the states on free atoms' orbitals, made orthogonal by Löwdin's method, and our own script averages over energy, so counts and shares are approximate.", "A shell's centre is the mean energy of the middle 80% of its filled states, over all its element's atoms, and its marks are the means around their 10% and 90% points. Its count includes its share of the bonds, so a formally empty shell has one too.", "Energies are from the Fermi level, and states are counted down to −12 eV, or −17 for Tl 6s, Tl 6p, Yb 5d and Se 4p. A shell may have gaps between its marks, so its centre is a mean and needn't be a level. Weight in a distant band can pull a mark far out, and the centre too.", "Densities of states are of both spins, and are converged to about 5%, except beside narrow peaks and in dips. Those at the Fermi level are averaged over about 0.1 eV, so beside a steep edge they take in its tail.", "The rest of the states lies in shells that aren't named, such as most elements' outer s, or in no orbital, as between the atoms. Most metals' empty p shells aren't projected on, so their neighbours' counts and shares take in part of that weight.", "The d shell of Yb is wide enough to take in part of the neighbours' states, so its weight in the filled states and at the Fermi level can be too high.", "These states are calculated without spin–orbit coupling, which would split Se 4p, Tl 6p and Yb 4f.", "The remaining notes are on the crystal's structure and ground state.", "r²SCAN binds trivalent Yb too weakly, by about 0.6 eV for each Yb atom beyond its usual error, and divalent YbCl₂ by 0.4, in our tests against measurement. It also puts Yb's filled 4f levels too high, which narrows the gap of a compound of divalent Yb or closes it.", "r²SCAN+rVV10 can give a metal moments that are too large, or that the real one lacks, and can choose the wrong order."], "caution": "The crystal's structure or ground state is in some doubt; see the notes after the results.", "values": {"filled_shells": {"Tl 6s": {"electrons_per_atom": 1.8, "centre_eV": -4.08, "lower_mark_eV": -5.6, "upper_mark_eV": -0.6}, "Tl 6p": {"electrons_per_atom": 1.0, "centre_eV": null, "lower_mark_eV": null, "upper_mark_eV": -1.3}, "Yb 5d": {"electrons_per_atom": 1.9, "centre_eV": null, "lower_mark_eV": null, "upper_mark_eV": -0.9}, "Yb 4f": {"electrons_per_atom": 13.4, "centre_eV": -1.38, "lower_mark_eV": -2.0, "upper_mark_eV": -0.7}, "Se 4p": {"electrons_per_atom": 4.5, "centre_eV": -1.92, "lower_mark_eV": -3.8, "upper_mark_eV": -0.6}}, "states_at_the_fermi_level_per_eV_per_atom": 0.66, "mean_states_per_eV_per_atom_in_ranges_from_the_fermi_level": {"−1.5 to 0 eV": 1.87, "−0.3 to 0 eV": 0.68, "0 to 0.3 eV": 0.63, "0 to 1.5 eV": 0.16}, "shares_at_the_fermi_level_percent": {"Yb 4f": 70, "Se 4p": 23, "Tl 6s": 4, "Yb 5d": 2, "Tl 6p": 1, "the rest": 1}, "states_at_the_fermi_level_per_eV_per_atom_of_its_element": {"Tl 6s": 0.11, "Tl 6p": 0.023, "Yb 5d": 0.044, "Yb 4f": 1.83, "Se 4p": 0.3}}, "structure": {"cell": {"a": 4.147, "c": 22.252}, "sites": [["Tl", "3a", 0, 0, 0], ["Yb", "3b", 0, 0, 0.5], ["Se", "6c", 0, 0, 0.2355]], "relaxed_in": "r²SCAN+rVV10", "starting_structure": "a calculated one from the Materials Project"}, "ground_state": {"method": "r²SCAN+rVV10", "program": "our DFT code", "energy_above_hull_meV_per_atom": 0, "magnetic_order": "antiferromagnetic"}, "notes_on_the_results": {"notes": ["Part of Tl 6p lies far down, among the s bands, which pull its lower mark down to −12.2 eV, and can pull its centre too, which comes out at −3.95 eV, so neither is given as a value.", "Part of Yb 5d lies far down, among the s bands, which pull its lower mark down to −12.2 eV, and can pull its centre too, which comes out at −4.30 eV, so neither is given as a value.", "Within 1.5 eV of the Fermi level the density of states, per eV and atom and averaged over about 0.1 eV, is highest (8.01) at the lower end of that range. Within 1.5 eV of the Fermi level it is lowest (0.000) at the upper end of that range.", "The remaining notes are on the crystal's structure and ground state.", "With an open 4f shell on Yb, the crystal may really have a gap: in our tests r²SCAN left none in NaYbS₂, to which HSE06 gave 2.2 eV.", "Spin–orbit coupling takes the ground state's density of states at the Fermi level from 0.66 to 0.83 per eV per atom. So large a change may come from a sharp peak, and is then unreliable."]}, "run_times": {"this_property": ["Our DFT code, r²SCAN+rVV10 single point with density of states (8 atoms, 405 k-points, 2,890-point k-mesh for the density of states, spin-polarised): 2.3 min on 16 vCPUs (AMD EPYC)."]}}